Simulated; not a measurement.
{"formula": "Na2Cu2ThS4", "space_group": "C2/m", "property": "relaxed structure and formation energy", "method": {"name": "r²SCAN", "program": "our DFT code", "known_error": "On compounds other than oxides and halides in our tests, it missed measured formation enthalpies by 0.06 eV per atom and volumes by 1.6% on average. Its competing phases and elements may have used any of our builds. Put on one zero, their energies agreed within 0.13 meV per atom in nine of ten, but about one magnetic run in fifty ended in another state."}, "notes": ["The values with spin–orbit coupling rest on a further run, with no atom moved. All the others leave it out. In our tests on ThN and ThTe, the coupling raised the formation energy by 0.01 eV per atom in our DFT code, but by 0.06 and 0.03 in VASP.", "The hull is built from a list of measured and predicted phases of these elements, in the same method. Most of those were relaxed by a learned potential and then loosely by DFT, which in a few left the potential's cell as it was.", "In our tests the cohesive energies of 22 transition metals missed by 0.4 eV per atom on average, and a compound carries its elements' errors in proportion.", "In our tests the cohesive energies of Th to Cm missed by up to 1 eV per atom.", "A label such as S1 counts that element's sites, in the structure's order.", "The formation energy is relative to bcc Na, fcc Cu, fcc Th and orthorhombic S₈.", "Our list of phases has no other structure of this formula, so none was compared.", "Thorium has no stable isotope, so this crystal is radioactive.", "r²SCAN puts Cu's and Ag's filled d levels too high, so such a compound's gap is typically 0.6 to 1.1 eV too narrow, and can close."], "structure": {"cell": {"a": 14.318, "b": 3.926, "c": 7.429, "beta": 115.57}, "sites": [["Na", "4i", 0.1351, 0, 0.5737], ["Cu", "4i", 0.3171, 0, 0.0119], ["Th", "2a", 0, 0, 0], ["S", "4i", 0.2148, 0, 0.1941], ["S", "4i", 0.4885, 0, 0.2564]], "relaxed_in": "r²SCAN", "before_relaxation": {"source": "a calculated one, made by putting other elements into a structure from the Materials Project or the Crystallography Open Database and relaxing it with the learned potential PET-OMat", "space_group": "C2/m", "cell": {"a": 14.23, "b": 3.944, "c": 7.219, "beta": 110.96}, "sites": [["Na", "4i", 0.139, 0, 0.5732], ["Cu", "4i", 0.3155, 0, 0.0041], ["Th", "2a", 0, 0, 0], ["S", "4i", 0.2084, 0, 0.2004], ["S", "4i", 0.4765, 0, 0.2514]]}}, "values": {"formation_energy_eV_per_atom": -1.331, "energy_above_hull_meV_per_atom": 28, "cohesive_energy_eV_per_atom": 4.41, "band_gap_eV": 1.23, "gap_is_direct": true, "least_direct_gap_eV": 1.23, "density_g_per_cm3": 4.7, "volume_Å3_per_atom": 20.93, "magnetic_order": "none", "formation_energy_with_spin_orbit_eV_per_atom": -1.33, "band_gap_with_spin_orbit_eV": 1.22, "least_direct_gap_with_spin_orbit_eV": 1.22, "dimensions_of_bonding": 3, "is_polar": false, "nearest_neighbours_Å": {"Cu–S": 2.34, "Th–S": 2.78, "Na–S": 2.87}, "neighbours": {"Na": "7 S at 2.87 to 3.47 Å and 3 Cu (1 at 3.17 and 2 at 3.46 Å)", "Cu": "4 S (1 at 2.34, 1 at 2.39 and 2 at 2.41 Å), 2 Cu at 2.70 Å, 1 Na at 3.17 Å and 2 Th at 3.30 Å [CuS₄ tetrahedron, angles 105 to 111°]", "Th": "6 S (2 at 2.78 and 4 at 2.79 Å) and 4 Cu at 3.30 Å [ThS₆ octahedron]", "S1": "3 Cu (1 at 2.39 and 2 at 2.41 Å), 1 Th at 2.78 Å and 3 Na (2 at 2.87 and 1 at 3.47 Å)", "S2": "1 Cu at 2.34 Å, 2 Th at 2.79 Å and 4 Na (2 at 3.09 and 2 at 3.24 Å)"}, "shortest_distances_of_other_pairs_Å": {"Na–Na": 3.54, "Na–Th": 3.85, "Th–Th": 3.93}, "lowest_mixture_of_other_formulas": [{"formula": "Na2ThS3", "space_group": "C2/m", "share_of_atoms": 0.542, "formation_energy_eV_per_atom": -1.919, "structure_is_by_analogy": true}, {"formula": "NaCu5S3", "space_group": "P6_322", "share_of_atoms": 0.375, "formation_energy_eV_per_atom": -0.446, "structure_is_from": "our own calculations"}, {"formula": "Cu2Th3S7", "space_group": "P6_3", "share_of_atoms": 0.083, "formation_energy_eV_per_atom": -1.822, "structure_is_by_analogy": true}], "energy_above_that_mixture_meV_per_atom": 28}, "notes_on_the_results": {"notes": ["DFT reaches this structure both by itself and after a learned potential has taken the relaxation's first steps. No distortion of lower symmetry was looked for, except any that an order of spins or orbitals brings, so the crystal may be unstable against one.", "Through its 7 S, Na shares faces with 3 Na and 1 Th, edges with 4 Na, 3 Cu and 1 Th, and corners with 7 Cu and 6 Th. Through its 4 S, Cu shares edges with 3 Na, 2 Cu and 2 Th, and corners with 7 Na, 2 Cu (Cu–S–Cu 109°) and 1 Th. Through its 6 S, Th shares faces with 2 Na, edges with 2 Na, 4 Cu and 2 Th, and corners with 12 Na and 2 Cu.", "No moments survive from a start with parallel spins.", "The band gap is direct, at Γ."]}, "run_times": {"relaxation_and_ground_state": ["The learned potential PET-MAD, first guess at the structure, which DFT may not use (9 atoms): 31 s on 4 vCPUs (AMD EPYC).", "Our DFT code, r²SCAN single point, 4 runs (9 atoms): from 8 s (36 k-points) to 17 s (200 k-points) on 4 vCPUs (Intel Xeon), summing to 58 s.", "Our DFT code, r²SCAN relaxation, 3 runs (9 atoms): from 11 s (48 k-points, 2 steps) to 32 s (60 k-points, 10 steps) on 4 vCPUs (Intel Xeon), summing to 69 s.", "Our DFT code, r²SCAN single point with band energies, 2 runs (9 atoms, 48 k-points): 8 s (bands at 5 k-points) and 22 s (bands at 104 k-points) on 4 vCPUs (Intel Xeon).", "Our DFT code, r²SCAN+SOC single point with band energies (9 atoms, 36 k-points, bands at 10 k-points): 5 s on 16 vCPUs (AMD EPYC).", "Together these used 14 vCPU-minutes."]}}